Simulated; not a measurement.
{"formula": "CdZn3Se4", "space_group": "Amm2", "property": "point defect", "of": {"defect": "interstitial H"}, "method": {"name": "DD-RSH-CAM supercell at one k-point, with the atoms held where r²SCAN+rVV10 left them after a search in PBEsol, and corrected for its size", "program": "VASP 6.6.1, with our DFT code for the band gap and the permittivities, and pydefect 0.10.1 for the correction", "known_error": "Hydrogen's levels were 0.13 eV from measured ones on average in eight semiconductors."}, "notes": ["Charges from +1 to −1 were calculated, in a supercell of 48 atoms whose images lie 10.8 Å apart. There, at one mean-value k-point, away from Γ, VASP relaxed eleven defect structures with PBEsol, and then, with r²SCAN+rVV10, the best at each charge that the defect held. A relaxation stops, often at its first step in the second functional, once it is predicted to gain under 4 meV more in the first or 8 meV in the second, and that gain is counted. One that runs out of steps may have up to 50 meV left. The size correction (after Kumagai and Oba) uses a static permittivity of 9.6 to 9.7 by axis.", "Only its likeliest places were calculated, so a lower one may have been missed. Only the nearest neighbours are listed, so longer bonds may be left out.", "The remaining notes are on the crystal's structure and ground state.", "The gap in r²SCAN+rVV10 is typically 20 to 30% too narrow, by our tests."], "caution": "The crystal's structure or ground state is in some doubt; see the notes after the results.", "values": {"host_band_gap_eV": 2.61, "stable_charges": [1, -1], "transition_levels": [{"charges": "+1/-1", "above_valence_band_eV": 1.84, "below_conduction_band_eV": 0.77}]}, "structure": {"cell": {"a": 4.057, "b": 8.147, "c": 11.548}, "sites": [["Cd", "2a", 0, 0, 0], ["Zn", "2a", 0, 0, 0.4969], ["Zn", "4e", 0.5, 0.2486, 0.2477], ["Se", "2b", 0.5, 0, 0.3722], ["Se", "2b", 0.5, 0, 0.8606], ["Se", "4d", 0, 0.2381, 0.6284]], "relaxed_in": "r²SCAN+rVV10", "starting_structure": "a calculated one from the Materials Project"}, "ground_state": {"method": "r²SCAN+rVV10", "program": "our DFT code", "energy_above_hull_meV_per_atom": 19, "magnetic_order": "none"}, "notes_on_the_results": {"notes": ["VASP then ran DD-RSH-CAM on three of the defect's structures and on the perfect cell, with the atoms held. Those are the states that were stable in r²SCAN or might become so, and the hybrid hasn't tested any other charge. The valence-band top is the perfect cell's highest level, moved by r²SCAN's step from its k-point to the true top, and the gap of 2.6 eV is DD-RSH-CAM's by our DFT code. DD-RSH-CAM's share of exact exchange falls from 100% at short range to 16% at long range, which is the inverse of the crystal's electronic permittivity, and is half way between at 0.4 Å.", "As the Fermi level rises through the gap, the defect's charge goes from +1 to −1. (+1/−1) lies 1.84 eV above the valence-band top and 0.77 eV below the conduction-band bottom. It takes more than one electron at once (negative U), and there the charge 0 lies 0.68 eV higher.", "Counting from the valence-band top, the study from r²SCAN+rVV10's energies, in HSE06's gap of 2.0 eV, has (+1/−1) at 1.36 eV. That puts (+1/−1) 0.67 eV below HSE06's conduction-band bottom.", "At a charge of +1, it has 1 Se at 1.50 Å. At a charge of −1, it has 2 Zn at 1.77 Å.", "The remaining notes are on the crystal's structure and ground state.", "Another structure of this formula, one from the Materials Project in space group P-43m, lies 6 meV per atom below the crystal."]}, "run_times": {"this_property": ["Our DFT code, r²SCAN DFPT permittivity and Born charges with their ground state (8 atoms, 120 k-points, 528-point k-mesh for the density and further k-points of its own for the field's response): 59 s on 16 vCPUs (AMD EPYC).", "Our DFT code, RPA@r²SCAN dielectric matrix at one q-point with its ground state (8 atoms, 2 k-points, 796 empty bands, 150 eV screening cutoff): 19 s on 16 vCPUs (Intel Xeon).", "Our DFT code, DD-RSH-CAM single point (8 atoms, 105 k-points): 2.0 min on 16 vCPUs (Intel Xeon).", "Our DFT code, DD-RSH-CAM's screened stand-in single point with band energies (8 atoms, 105 k-points, bands at 1 k-point): 2.7 min on 16 vCPUs (Intel Xeon).", "Our DFT code, r²SCAN single point, 2 runs (8 atoms): 9 s (54 k-points) and 20 s (224 k-points) on 4 vCPUs (AMD EPYC).", "Our DFT code, r²SCAN single point with band energies, 2 runs (8 atoms, 54 k-points): 8 s (bands at 4 k-points) and 14 s (bands at 76 k-points) on 4 vCPUs (AMD EPYC).", "Our DFT code, HSE06 single point (8 atoms, 54 k-points): 24 s on 16 vCPUs (AMD EPYC).", "Our DFT code, r²SCAN single point with band energies (8 atoms, 96 k-points, bands at 4 k-points): 11 s on 4 vCPUs (Intel Xeon).", "Our DFT code, r²SCAN DFPT Γ-point phonons, permittivity and Born charges with their ground state (8 atoms, 80 k-points, 539-point k-mesh for the density and further k-points of its own for the field's response): 2.6 min on 16 vCPUs (Intel Xeon).", "pydefect, finite-size charge corrections, 13 runs: 2 to 3 s each on 4 vCPUs, summing to 33 s.", "Its runs, timed or not, include those on the perfect crystal, and the semilocal search for the defect's structures."]}}